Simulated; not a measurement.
{"formula": "BaAg2S2", "space_group": "P-3m1", "property": "point defect", "of": {"defect": "N on S's site"}, "method": {"name": "r²SCAN supercell at one k-point, searched from several starting structures in PBEsol, corrected for its size, and set against HSE06's band edges", "program": "VASP 6.6.1, with our DFT code for the band edges and the permittivity, and pydefect 0.10.1 for the correction", "known_error": "Twenty-four acceptors' levels were 0.26 eV from measured ones on average, and mostly too deep; formation energies were 0.5 eV off for Schottky and Frenkel pairs, nearly all in halides, and a like calculation of neutral oxygen vacancies was 0.8 eV off."}, "notes": ["Charges from +1 to −1 were calculated, in a supercell of 50 atoms whose images lie 10.5 Å apart. There, at one mean-value k-point, away from Γ, VASP relaxed eight defect structures with PBEsol, and then, with r²SCAN, the best at each charge that the defect held. A relaxation stops, often at its first step in the second functional, once it is predicted to gain under 4 meV more in the first or 8 meV in the second, and that gain is counted. One that runs out of steps may have up to 50 meV left. The size correction (after Kumagai and Oba) uses a static permittivity of 13.4 to 15.9 by axis.", "Only the nearest neighbours are listed, so longer bonds may be left out.", "The remaining notes are on the crystal's structure and ground state.", "A real form can lie above another if it is made at high pressure or temperature. DFT can also misrank two forms, as r²SCAN puts rutile above anatase, and hcp Co above bcc.", "r²SCAN puts Cu's and Ag's filled d levels too high, so such a compound's gap is typically 0.6 to 1.1 eV too narrow, and can close."], "caution": "Some of these results are doubtful; see the notes after them.", "structure": {"cell": {"a": 4.385, "c": 7.241}, "sites": [["Ag", "2d", "1/3", "2/3", 0.3764], ["Ba", "1a", 0, 0, 0], ["S", "2d", "1/3", "2/3", 0.7441]], "relaxed_in": "r²SCAN", "starting_structure": "a measured one from the Crystallography Open Database"}, "values": {"stable_charges": null, "transition_levels": null, "formation_energy_with_fermi_level_at_valence_band_top_eV": null, "formation_energy_with_fermi_level_in_mid_gap_eV": null}, "ground_state": {"method": "r²SCAN", "program": "our DFT code", "energy_above_hull_meV_per_atom": 26, "magnetic_order": "none"}, "notes_on_the_results": {"notes": ["The band edges are HSE06's, by our DFT code, 2.0 eV apart. Aligned by the mean electrostatic potential, HSE06's valence-band top lies 0.47 eV below r²SCAN's, and its conduction-band bottom 0.19 eV above r²SCAN's, whose gap is 1.31 eV with the supercell's settings. Unless it is said below, a deep level stays put while those edges move, so its depth changes by that edge's shift.", "The defect's levels aren't settled, since at a charge of +1 the whole cell rearranged. Started from the same rearrangement, the perfect supercell gains nothing that matters in PBEsol, so the rearrangement is the defect's own, and reaches too far for this cell.", "The study goes on without counting those runs of the defect, so none of the numbers below is settled. That leaves no calculated state at a charge of +1, though one there may be stable. It may lie far lower, so any formation energy below may be far too high, and any charge beyond those that were calculated is a guess. As the Fermi level rises through the gap, the defect's charge goes from 0 to −1. (0/−1) isn't settled: at a charge of 0, the search for a trapped hole found only one that has at most a quarter of its orbital on any one atom, and whose depth this method can't give. Such a carrier can still be a small polaron that one atom shares with its neighbours. By r²SCAN or r²SCAN+rVV10, with the self-interaction taken out, most that we examined had over two thirds of their orbital on seven atoms. It isn't known whether the defect can turn positive.", "At a charge of −1, it has 3 Ag at 2.24 Å and 3 Ba at 2.76 Å, where S had 4 Ag at 2.67 Å and 3 Ba at 3.14 Å (of which 1 Ag is now 3.61 Å away), and lies 0.4 Å off the site, and 3 Ag atoms have moved 0.8 Å towards the defect's site.", "Formation energy, not settled: 4.54 eV with the Fermi level in mid-gap (5.48 eV or less at the valence-band top and 3.56 eV at the conduction-band bottom), under the conditions of growth that favour the defect most, with chemical potentials, counted from the elements at 0 K, of −1.03 eV for N and −0.44 eV for S, in equilibrium with elemental Ag, N₂ gas at 1000 K and 1 bar, solid BaS from the Materials Project and solid BaAg₈S₅ from the Materials Project. These energies put the crystal 7 meV per atom above its competing phases of other formulas, which is within the functional's error, so it is taken as level with them, which narrows the chemical potentials' range or fixes them.", "At a charge of +1 at least one starting structure didn't settle, or rearranged the whole cell, and is left out.", "These further numbers aren't settled. A state at a charge of 0 isn't counted, since a carrier might trap itself more deeply. A state at a charge of +1 isn't counted, since the whole cell rearranged. If they are counted, then by r²SCAN's own states, at +1, 0 and −1, (0/−1) lies 0.61 eV above the valence-band top, and the uncounted state at a charge of +1 misses being stable by 0.23 eV. At a charge of 0 the search for a trapped hole found one that is bound by 0.45 eV, but only 22% of it lies on its leading atom. The distortion that traps the hole costs 0.28 eV, so that its light would peak at 1.24 eV.", "The remaining notes are on the crystal's structure and ground state.", "The crystal lies 26 meV per atom above another structure of this formula, one from our own calculations in space group R-3."]}, "run_times": {"this_property": ["Our DFT code, r²SCAN single point (5 atoms, 108 k-points): 7 s on 4 vCPUs (Intel Xeon).", "Our DFT code, HSE06 single point (5 atoms, 144 k-points): 25 s on 16 vCPUs (Intel Xeon).", "Our DFT code, r²SCAN single point with band energies (5 atoms, 196 k-points, bands at 4 k-points): 9 s on 4 vCPUs (Intel Xeon).", "Our DFT code, r²SCAN DFPT Γ-point phonons, permittivity and Born charges with their ground state (5 atoms, 240 k-points, further k-points of its own for the field's response): 23 s on 16 vCPUs (AMD EPYC).", "pydefect, finite-size charge corrections, 13 runs: 2 to 3 s each on 4 vCPUs, summing to 31 s.", "Its runs, timed or not, include those on the perfect crystal, and any on an element, but not those behind its hull of competing phases."]}}